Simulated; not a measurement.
{"formula": "C30H28Cl2N4O2Pt", "space_group": "P-1", "property": "orbital make-up of the electronic states", "method": {"name": "r²SCAN+rVV10, with Löwdin's projections of the states", "program": "our DFT code", "known_error": "In our tests on 61 crystals, our DFT code and VASP agreed within 0.05 eV on a centre and 1 point on a share nine times in ten, but another choice of orbitals often changes a share by 10 to 60% of itself, and typically moves a centre by 0.1 eV, or by 0.3 for an early metal's d and 0.7 for a metal's p."}, "notes": ["Our DFT code projects the states on free atoms' orbitals, made orthogonal by Löwdin's method, and our own script averages over energy, so counts and shares are approximate.", "A shell's centre is the mean energy of the middle 80% of its filled states, over all its element's atoms, and its marks are the means around their 10% and 90% points. Its count includes its share of the bonds, so a formally empty shell has one too.", "Energies are from the valence-band top, and states are counted down to −12 eV. A shell may have gaps between its marks, so its centre is a mean and needn't be a level. Weight in a distant band can pull a mark far out, and the centre too.", "The shares of the highest filled and the lowest empty state are means over any states that are degenerate with them. Those within 0.3 eV can differ, since a flatter band nearby can outweigh that state.", "The rest of the states lies in shells that aren't named, such as most elements' outer s, or in no orbital, as between the atoms. Most metals' empty p shells aren't projected on, so their neighbours' counts and shares take in part of that weight.", "These states are calculated without spin–orbit coupling, which would split Pt 5d.", "The remaining notes are on the crystal's structure and ground state.", "In a crystal of molecules, the gap in r²SCAN+rVV10 was typically 35 to 45% narrower than by G₀W₀ in our tests.", "With spin–orbit coupling a gap in r²SCAN+rVV10 is usually too narrow, so it needn't be nearer the real one than the gap without."], "caution": "Some of these results are doubtful; see the notes after them.", "structure": {"cell": {"a": 8.742, "b": 8.989, "c": 10.055, "alpha": 64.59, "beta": 72.79, "gamma": 68.93}, "sites": [["N", "2i", 0.1693, 0.0075, 0.8151], ["N", "2i", 0.357, 0.1361, 0.6197], ["H", "2i", 0.0076, 0.8012, 0.6984], ["H", "2i", 0.0734, 0.7089, 0.9706], ["H", "2i", 0.114, 0.5967, 0.2852], ["H", "2i", 0.1307, 0.3925, 0.076], ["H", "2i", 0.1694, 0.2646, 0.7504], ["H", "2i", 0.2056, 0.0974, 0.4575], ["H", "2i", 0.2751, 0.5904, 0.6519], ["H", "2i", 0.3272, 0.4891, 0.445], ["H", "2i", 0.3746, 0.6538, 0.1711], ["H", "2i", 0.406, 0.2136, 1.0037], ["H", "2i", 0.3996, 0.8946, 0.3664], ["H", "2i", 0.4305, 0.3357, 0.2792], ["H", "2i", 0.4507, 0.285, 0.6674], ["H", "2i", 0.462, 0.0781, 0.8091], ["Pt", "1a", 0, 0, 0], ["C", "2i", 0.032, 0.7548, 0.6087], ["C", "2i", 0.058, 0.2421, 0.5975], ["C", "2i", 0.0879, 0.1862, 0.4802], ["C", "2i", 0.0922, 0.6422, 0.3752], ["C", "2i", 0.1819, 0.6379, 0.5817], ["C", "2i", 0.185, 0.1748, 0.6978], ["C", "2i", 0.1944, 0.6291, 0.9405], ["C", "2i", 0.2115, 0.5819, 0.465], ["C", "2i", 0.2264, 0.4525, 0.9986], ["C", "2i", 0.2875, 0.8907, 0.775], ["C", "2i", 0.3184, 0.7058, 0.8404], ["C", "2i", 0.3817, 0.3516, 0.958], ["C", "2i", 0.4747, 0.1497, 0.6882], ["C", "2i", 0.4743, 0.6038, 0.7988], ["C", "2i", 0.5052, 0.4273, 0.8583], ["O", "2i", 0.3944, 0.9518, 0.6517], ["Cl", "2i", 0.1982, 0.009, 0.1042]], "relaxed_in": "r²SCAN+rVV10", "starting_structure": "a measured one from the Crystallography Open Database"}, "values": {"filled_shells": {"N 2p": {"electrons_per_atom": 3.4, "centre_eV": -5.11, "lower_mark_eV": -10.2, "upper_mark_eV": -1.0}, "H 1s": {"electrons_per_atom": 0.7, "centre_eV": -5.91, "lower_mark_eV": -10.1, "upper_mark_eV": -3.2}, "Pt 5d": {"electrons_per_atom": 8.5, "centre_eV": -1.74, "lower_mark_eV": -5.4, "upper_mark_eV": -0.1}, "C 2p": {"electrons_per_atom": 2.8, "centre_eV": -5.1, "lower_mark_eV": -9.7, "upper_mark_eV": -1.3}, "O 2p": {"electrons_per_atom": 4.2, "centre_eV": -5.7, "lower_mark_eV": -10.5, "upper_mark_eV": -2.1}, "Cl 3p": {"electrons_per_atom": 5.5, "centre_eV": -2.1, "lower_mark_eV": -4.4, "upper_mark_eV": -0.3}}, "shares_within_0.3_eV_of_the_valence_band_top_percent": {"Pt 5d": 46, "Cl 3p": 36, "C 2p": 8, "N 2p": 5, "O 2p": 3, "the rest": 1}, "shares_within_0.3_eV_of_the_conduction_band_bottom_percent": {"C 2p": 73, "N 2p": 15, "O 2p": 4, "Pt 5d": 2, "H 1s": 1, "Cl 3p": 1, "the rest": 4}, "shares_of_the_highest_filled_state_percent": {"Pt 5d": 49, "Cl 3p": 46, "C 2p": 4, "the rest": 1}, "shares_of_the_lowest_empty_state_percent": {"C 2p": 76, "N 2p": 13, "O 2p": 5, "H 1s": 1, "the rest": 4}}, "ground_state": {"method": "r²SCAN+rVV10", "program": "our DFT code", "energy_above_hull_meV_per_atom": 260, "magnetic_order": "none"}, "notes_on_the_results": {"notes": ["What a shell has below the lowest energy that is counted, as in the 2s bands of N, O and F, is left out, so its count can be short. That limit may run through a band here, so the marks and centres of N 2p, H 1s and O 2p may depend on it."]}, "run_times": {"this_property": ["Our DFT code, r²SCAN+rVV10 single point with density of states (67 atoms, 36 k-points, 7×7×7 k-mesh for the density of states): 2.5 min on 16 vCPUs (AMD EPYC)."]}}